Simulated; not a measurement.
{"formula": "BaCaSn3", "space_group": "Cmce", "property": "relaxed structure and formation energy", "method": {"name": "r²SCAN", "program": "dft", "known_error": "On alloys and other crystals with few anions or none in our tests, it missed measured formation enthalpies by 0.05 eV per atom and volumes by 1.5% on average. Its competing phases and elements may have used any of our builds. Put on one zero, their energies agreed within 0.13 meV per atom in nine of ten, but about one magnetic run in fifty ended in another state."}, "notes": ["A learned potential took the relaxation's first steps, and DFT finished it. No distortion of lower symmetry was looked for, except any that an order of spins or orbitals brings, so the crystal may be unstable against one.", "The values with spin–orbit coupling rest on a further run, with no atom moved. All the others leave it out.", "The hull is built from a list of measured and predicted phases of these elements, in the same method. Most of those were relaxed by a learned potential and then loosely by DFT, which in a few left the potential's cell as it was.", "A label such as Ba1 counts that element's sites, in the structure's order.", "The formation energy is relative to bcc Ba, fcc Ca and grey Sn.", "Our list of phases has no other structure of this formula, so none was compared.", "r²SCAN puts grey tin, the reference for Sn, about 0.1 eV per atom too far below white tin, the metal (against the real difference in Mehl et al., arXiv:2010.07168). So a metal's formation energy can be about 0.1 eV too high for each Sn atom, as our fit to measured intermetallics also finds, with a wide scatter. That changes its energy above the hull only where elemental Sn is a competing phase."], "caution": "Some of these results are doubtful; see the notes after them.", "structure": {"cell": {"a": 16.049, "b": 9.536, "c": 17.355}, "sites": [["Ba", "8d", 0.2181, 0, 0], ["Ba", "8f", 0, 0.1775, 0.4143], ["Ca", "16g", 0.1342, 0.0093, 0.2288], ["Sn", "8f", 0, 0.0675, 0.0857], ["Sn", "8f", 0, 0.2204, 0.7181], ["Sn", "16g", 0.1186, 0.1876, 0.5929], ["Sn", "16g", 0.2246, 0.236, 0.3353]], "relaxed_in": "r²SCAN", "before_relaxation": {"source": "a measured one from the Crystallography Open Database", "space_group": "Cmce", "cell": {"a": 15.912, "b": 9.497, "c": 17.184}, "sites": [["Ba", "8d", 0.217, 0, 0], ["Ba", "8f", 0, 0.1761, 0.4141], ["Ca", "16g", 0.1345, 0.0094, 0.2287], ["Sn", "8f", 0, 0.0681, 0.0847], ["Sn", "8f", 0, 0.2203, 0.7184], ["Sn", "16g", 0.1184, 0.1852, 0.5919], ["Sn", "16g", 0.2235, 0.2358, 0.3369]]}}, "values": {"formation_energy_eV_per_atom": -0.706, "energy_above_hull_meV_per_atom": 12, "cohesive_energy_eV_per_atom": 3.49, "band_gap_eV": 0.0, "states_at_fermi_level_per_eV_per_atom": 0.13, "unenhanced_sommerfeld_coefficient_mJ_per_K2_per_mol_of_atoms": 0.3, "density_g_per_cm3": 5.34, "volume_Å3_per_atom": 33.2, "magnetic_order": "none", "formation_energy_with_spin_orbit_eV_per_atom": -0.707, "band_gap_with_spin_orbit_eV": 0.0, "states_at_fermi_level_with_spin_orbit_per_eV_per_atom": 0.12, "dimensions_of_bonding": 3, "is_polar": false, "nearest_neighbours_Å": {"Sn–Sn": 2.9, "Ca–Sn": 3.18, "Ba–Sn": 3.54}, "neighbours": {"Ba1": "10 Sn at 3.56 to 3.86 Å and 2 Ca at 4.19 Å", "Ba2": "9 Sn at 3.54 to 3.97 Å and 2 Ca at 4.19 Å [1 more Sn at 4.44 Å]", "Ca": "9 Sn at 3.18 to 3.92 Å, 1 Ca at 3.79 Å and 2 Ba at 4.19 Å", "Sn1": "4 Sn (2 at 3.01, 1 at 3.06 and 1 at 3.24 Å), 2 Ca at 3.33 Å and 4 Ba (1 at 3.72, 1 at 3.84 and 2 at 3.86 Å)", "Sn2": "3 Sn (2 at 2.91 and 1 at 3.06 Å), 4 Ca (2 at 3.21 and 2 at 3.36 Å) and 1 Ba at 3.54 Å", "Sn3": "3 Sn (1 at 2.90, 1 at 2.91 and 1 at 3.01 Å), 4 Ba at 3.56 to 3.97 Å and 2 Ca at 3.63 and 3.74 Å [1 more Sn at 3.81 Å]", "Sn4": "2 Sn at 2.90 and 3.07 Å, 3 Ca (1 at 3.18, 1 at 3.19 and 1 at 3.32 Å) and 3 Ba (1 at 3.75, 1 at 3.81 and 1 at 3.90 Å) [1 more Ca at 3.92 Å]"}, "lowest_mixture_of_other_formulas": [{"formula": "BaSn2", "space_group": "P-3m1", "share_of_atoms": 0.6, "formation_energy_eV_per_atom": -0.696, "structure_is_from": "the Materials Project"}, {"formula": "CaSn", "space_group": "Cmcm", "share_of_atoms": 0.4, "formation_energy_eV_per_atom": -0.75, "structure_is_from": "the Materials Project"}], "energy_above_that_mixture_meV_per_atom": 12}, "measured": ["Measured at an unlisted temperature: a = 15.912 Å, b = 9.497 Å and c = 17.184 Å (Ge and Corbett, Inorganic Chemistry, 2007; COD 4308071). The relaxed volume is 2.3% larger. In the measured cell, the relaxed fractional coordinates put every atom within 0.04 Å of its measured place.", "Measured: volume 32.46 Å³/atom (293 K, diffraction)."], "notes_on_the_results": {"notes": ["The states at the Fermi level are averaged over about 0.1 eV. Its bands overlap so little that this average may be what gives it most of them, so they and the Sommerfeld coefficient are only rough.", "The relaxed crystal is itself among the listed phases, one from the Materials Project, and the Materials Project or the COD lists a sample in its space group.", "No moments survive from a start with parallel spins.", "It has no gap, as the valence and conduction bands overlap, by at least 0.06 eV.", "With spin–orbit coupling it has no gap, as the valence and conduction bands overlap by at least 0.04 eV. Without it there is none, as they overlap by at least 0.06 eV. The two overlaps come from different k-points, so a change in them needn't all be the coupling's.", "Its bands, in r²SCAN, touch or overlap only slightly, and that functional can close a real gap."]}, "run_times": {"relaxation_and_ground_state": ["The learned potential PET-MAD, first guess at the structure, which DFT may not use (40 atoms): 36 s on 4 vCPUs (AMD EPYC).", "r²SCAN single point, 4 runs (40 atoms): from 15 s (32 k-points, light settings) to 36 s (32 k-points, spin-polarised, light settings) on 16 vCPUs (AMD EPYC), summing to 99 s.", "r²SCAN relaxation (40 atoms, 32 k-points, 8 steps): 93 s on 16 vCPUs (AMD EPYC).", "r²SCAN single point with band energies, 3 runs (40 atoms, 48 k-points): from 32 s (bands at 7 k-points) to 87 s (bands at 56 k-points) on 16 vCPUs (AMD EPYC), summing to 2.7 min.", "r²SCAN single point with density of states (40 atoms, 18 k-points, 144-point k-mesh for the density of states): 1.9 min on 16 vCPUs (AMD EPYC).", "r²SCAN+SOC single point with density of states (40 atoms, 18 k-points, 144-point k-mesh for the density of states): 49 min on 16 vCPUs (AMD EPYC).", "r²SCAN+SOC single point with band energies (40 atoms, 18 k-points, bands at 10 k-points): 1.8 min on 16 vCPUs (AMD EPYC).", "Together these used 16 vCPU-hours."]}}